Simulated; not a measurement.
{"formula": "Cr2S3", "space_group": "P-3", "property": "orbital make-up of the electronic states", "method": {"name": "r²SCAN, with Löwdin's projections of the states", "program": "our DFT code", "known_error": "In our tests on 61 crystals, our DFT code and VASP agreed within 0.05 eV on a centre and 1 point on a share nine times in ten, but another choice of orbitals often changes a share by 10 to 60% of itself, and typically moves a centre by 0.1 eV, or by 0.3 for an early metal's d and 0.7 for a metal's p."}, "notes": ["Our DFT code projects the states on free atoms' orbitals, made orthogonal by Löwdin's method, and our own script averages over energy, so counts and shares are approximate.", "A shell's centre is the mean energy of the middle 80% of its filled states, over all its element's atoms, and its marks are the means around their 10% and 90% points. Its count includes its share of the bonds, so a formally empty shell has one too.", "Energies are from the valence-band top, and states are counted down to −17 eV. A shell may have gaps between its marks, so its centre is a mean and needn't be a level. Weight in a distant band can pull a mark far out, and the centre too.", "The shares of the highest filled and the lowest empty state are means over any states that are degenerate with them. Those within 0.3 eV can differ, since a flatter band nearby can outweigh that state.", "The rest of the states lies in shells that aren't named, such as most elements' outer s, or in no orbital, as between the atoms. Most metals' empty p shells aren't projected on, so their neighbours' counts and shares take in part of that weight.", "The remaining notes are on the crystal's structure and ground state.", "r²SCAN can choose the wrong magnetic order, or give one to a crystal that really has none."], "caution": "The crystal's structure or ground state is in some doubt; see the notes after the results.", "values": {"filled_shells": {"Cr 3d": {"electrons_per_atom": 4.7, "centre_eV": -2.24, "lower_mark_eV": -5.5, "upper_mark_eV": -0.6}, "S 3p": {"electrons_per_atom": 4.7, "centre_eV": -3.05, "lower_mark_eV": -5.1, "upper_mark_eV": -0.8}}, "shares_within_0.3_eV_of_the_valence_band_top_percent": {"S 3p": 64, "Cr 3d": 33, "the rest": 3}, "shares_within_0.3_eV_of_the_conduction_band_bottom_percent": {"Cr 3d": 70, "S 3p": 20, "the rest": 11}, "shares_of_the_highest_filled_state_percent": {"S 3p": 94, "Cr 3d": 4, "the rest": 1}, "shares_of_the_lowest_empty_state_percent": {"Cr 3d": 77, "S 3p": 11, "the rest": 12}, "other_spins_edge_below_the_valence_band_top_eV": 0.05, "other_spins_edge_above_the_conduction_band_bottom_eV": 0.5, "top_and_bottom_have_opposite_spins": false}, "structure": {"cell": {"a": 5.953, "c": 11.266}, "sites": [["Cr", "1a", 0, 0, 0], ["Cr", "1b", 0, 0, 0.5], ["Cr", "2d", "1/3", "2/3", 0.0092], ["Cr", "2d", "1/3", "2/3", 0.4838], ["Cr", "2d", "1/3", "2/3", 0.753], ["S", "6g", 0.0119, 0.3409, 0.8805], ["S", "6g", 0.0197, 0.6747, 0.6191]], "relaxed_in": "r²SCAN", "starting_structure": "a calculated one from the Materials Project"}, "ground_state": {"method": "r²SCAN", "program": "our DFT code", "energy_above_hull_meV_per_atom": 0, "magnetic_order": "ferrimagnetic", "kind_of_order_is_decided_in_this_method": false}, "notes_on_the_results": {"notes": ["The remaining notes are on the crystal's structure and ground state.", "The crystal's relaxation began in space group P3 with 20 atoms in the primitive cell, and ended within 0.03 Å of the higher symmetry of space group P-3.", "The magnetic order is undecided, since the lowest states are too close to rank with confidence.", "Against the structure on which the magnetic orders were first compared, the lowest one's relaxation strains the crystal by up to 1.1% and shifts atoms by up to 0.08 Å.", "Without a U, the gap in r²SCAN of a compound with moments on an open d shell can be several times too narrow."]}, "run_times": {"this_property": ["Our DFT code, r²SCAN single point with density of states (20 atoms, 108 k-points, 605-point k-mesh for the density of states, spin-polarised): 46 s on 16 vCPUs (AMD EPYC)."]}}